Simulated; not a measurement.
{"formula": "BaMgAlSn2", "space_group": "I-4m2", "property": "electric field gradients and quadrupole couplings", "method": {"name": "r²SCAN", "program": "dft", "known_error": "In our tests on 74 crystals, 83 quadrupole couplings of various elements lay typically 10% from the measured ones, and within 25% four times in five, though small ones can be far off."}, "notes": ["The gradients are for atoms at rest. Vzz is the tensor's principal value of largest size. A coupling is the size of eQVzz/h, for the isotope's tabulated quadrupole moment Q (Stone, IAEA, INDC(NDS)-0833, 2021).", "Spin–orbit coupling is left out, which can move the gradients at and beside Sn. In our tests it moved some heavy elements' by next to nothing, and Bi's in Bi₂Se₃ by over half."], "caution": "Some of these results are doubtful; see the notes after them.", "values": {"sites": {"Ba": {"Vzz_1e21_V_per_m2": 3.98, "asymmetry": 0.0, "isotope": "137Ba", "quadrupole_coupling_size_MHz": 22.7, "highest_NQR_line_MHz": 11.3}, "Mg": {"Vzz_1e21_V_per_m2": -0.36, "asymmetry": 0.0, "isotope": "25Mg", "quadrupole_coupling_size_MHz": 1.75, "highest_NQR_line_MHz": 0.524}, "Al": {"Vzz_1e21_V_per_m2": 0.29, "asymmetry": 0.0, "Vzz_axis": "along c", "isotope": "27Al", "quadrupole_coupling_size_MHz": 1.03, "highest_NQR_line_MHz": 0.308}, "Sn": {"Vzz_1e21_V_per_m2": -18.1, "asymmetry": 0.68}}}, "structure": {"cell": {"a": 4.696, "c": 12.9}, "sites": [["Ba", "2a", 0, 0, 0], ["Mg", "2c", 0, 0.5, 0.25], ["Al", "2d", 0, 0.5, 0.75], ["Sn", "4e", 0, 0, 0.3783]], "relaxed_in": "r²SCAN", "starting_structure": "a calculated one from the Alexandria database"}, "ground_state": {"method": "r²SCAN", "program": "dft", "energy_above_hull_meV_per_atom": 51, "magnetic_order": "none"}, "notes_on_the_results": {"notes": ["By Löwdin's projections, Al's p orbital along the axis of Vzz holds 0.68 electrons, and the two across it 0.77 each on average. These counts move charge from anions to cations, so they compare only between sites with like neighbours, and to about 0.03 electron. In our tests an imbalance of under 0.2 electron followed the gradient poorly.", "At Ba, Mg and Sn, a coarser mesh of k-points may change the gradient by up to a quarter, or by 0.04 × 10²¹ V/m² where it is small."]}, "run_times": {"this_property": ["r²SCAN single point with electric field gradients (5 atoms, 3,087 k-points): 12 s on 16 vCPUs (AMD EPYC).", "r²SCAN single point with electric field gradients (5 atoms, 1,600 k-points): 22 s on 4 vCPUs (AMD EPYC).", "r²SCAN single point (5 atoms, 800 k-points): 20 s on 4 vCPUs (AMD EPYC).", "Together these used 6.0 vCPU-minutes."]}}